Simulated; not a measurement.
{"formula": "KSi2P3", "space_group": "C2/c", "property": "the gap and the moments in HISS, a hybrid with two range separations", "method": {"name": "a middle-range hybrid, starting from the crystal as relaxed in r²SCAN", "program": "dft", "run_in": "HISS", "in_general": "HISS has exact exchange only at middle range (Lucero et al., 2012). Spin–orbit coupling and zero-point motion are left out. Allowing for those, in our tests it usually beat HSE06 in main-group semiconductors above 1.5 eV (tetrahedral ones mostly within 0.3), copper and silver halides, and wide-gap ionic crystals, though there it stays too narrow. Narrower gaps were too wide, and transition-metal oxides' by up to 3 eV. The DFT code gives the levels and the moments, and our own scripts find the band edges among them.", "caveats": ["The authors of HISS fitted its three parameters partly to the band gaps of a small set of solids, and this crystal may have been among them."]}, "notes": ["The DFT code calculated the crystal as relaxed in r²SCAN, with no atom moved, in HISS, which has exact exchange only at middle range, on PBE: at most 36%, where two electrons are 0.8 Å apart, and none where they meet or are far apart."], "structure": {"cell": {"a": 10.17, "b": 10.169, "c": 21.15, "beta": 96.91}, "sites": [["K", "8f", 0.0791, 0.1877, 0.0678], ["K", "8f", 0.1703, 0.4371, 0.432], ["Si", "4e", 0, 0.0605, 0.25], ["Si", "4e", 0, 0.5643, 0.25], ["Si", "8f", 0.0311, 0.1876, 0.874], ["Si", "8f", 0.2191, 0.4376, 0.6265], ["Si", "8f", 0.2481, 0.1876, 0.75], ["P", "8f", 0.0786, 0.3129, 0.5637], ["P", "8f", 0.1019, 0.4306, 0.185], ["P", "8f", 0.1155, 0.0554, 0.6838], ["P", "8f", 0.1345, 0.1942, 0.3151], ["P", "8f", 0.1487, 0.3197, 0.8162], ["P", "8f", 0.1719, 0.0624, 0.9364]], "relaxed_in": "r²SCAN", "starting_structure": "a measured one from the Crystallography Open Database"}, "values": {"band_gap_by_HISS_in_eV": 2.0, "excess_of_the_least_direct_gap_over_the_band_gap_by_HISS_in_eV": 0.08}, "notes_on_the_results": {"notes": ["Band gap (HISS): 2.00 eV, indirect, from a point near k = (0.33, 0.33, 0) to Γ. At their nearest, the two edges' k-points lie 0.29 Å⁻¹ apart. The least direct gap is 2.08 eV, at Γ. r²SCAN's own gap is 1.23 eV, and its least direct gap is 1.33 eV. Here k is in the reciprocal axes of the conventional cell."]}, "run_times": {"this_calculation": ["HISS single point with band energies (48 atoms, 9 k-points, bands at 6 k-points): 5.9 min on 32 vCPUs (AMD EPYC)."]}}